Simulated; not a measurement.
{"formula": "CaFe3(CO3)4", "space_group": "R3", "property": "a calculation that gave no result", "of": {"calculation": "a slab", "settings": {"faces": 3, "most_electrons": 3000, "hybrid_electrons": 1650, "states": true, "thickness": 12, "hybrid": true}, "face": "(2 1 -3 1)", "cut": "2 of 2"}, "method": {"name": "a slab, for the crystal as relaxed in r²SCAN+U (U = 2.5 eV on Fe)", "program": "dft"}, "notes": ["The remaining notes are on the crystal's structure and ground state.", "In our tests on oxides, the gap in r²SCAN with a U missed measured ones by 0.5 eV on average, and was about as often too wide as too narrow.", "r²SCAN+U can choose the wrong magnetic order, or give one to a crystal that really has none.", "With a U, an order of the d orbitals can distort a crystal far more than it really does."], "caution": "Some of these results are doubtful; see the notes after them.", "structure": {"cell": {"a": 9.598, "c": 7.982}, "sites": [["Ca", "3a", 0, 0, 0], ["Fe", "9b", 0.0066, 0.5422, 0.0175], ["C", "3a", 0, 0, 0.519], ["C", "9b", 0.1264, 0.3337, 0.8533], ["O", "9b", 0.0151, 0.6, 0.5403], ["O", "9b", 0.1288, 0.4531, 0.4991], ["O", "9b", 0.1346, 0.1331, 0.5192], ["O", "9b", 0.1405, 0.4733, 0.8568]], "relaxed_in": "r²SCAN+U (U = 2.5 eV on Fe)", "starting_structure": "a calculated one from the Alexandria database"}, "ground_state": {"method": "r²SCAN+U", "program": "dft", "energy_above_hull_meV_per_atom": 18, "magnetic_order": "antiferromagnetic"}, "notes_on_the_results": {"notes": ["Those differ slightly, which adds to the error of any difference between the runs, and can by itself fail a check.", "The slab of (2 1 -3 1) gave no values. A run needed more time or memory than it was given.", "The remaining notes are on the crystal's structure and ground state.", "The crystal's relaxation began in space group R32 with 20 atoms in the primitive cell, and didn't keep that symmetry."]}, "run_times": {"this_calculation": ["The learned potential PET-OMat, first guess at the structure, which DFT may not use (40 atoms): 14 s on 4 vCPUs (AMD EPYC).", "The learned potential PET-OMat, screening and relaxations of candidate slabs, 7 runs: from 12 s (at most 96 atoms) to 13 min (at most 200 atoms, 8 faces) on 16 vCPUs, summing to 42 min.", "r²SCAN+U single point, 7 runs (spin-polarised): from 32 s (40 atoms, 45 k-points) to 8.7 min (120 atoms, 12 k-points, cell with vacuum) on 16 vCPUs, summing to 24 min.", "r²SCAN+U single point, 3 runs (320 atoms, 4 k-points, spin-polarised, cell with vacuum): 15 to 22 min each on 32 vCPUs, summing to 56 min.", "r²SCAN+U single point, with its SCF unconverged (120 atoms, 12 k-points, spin-polarised, cell with vacuum): 53 min on 16 vCPUs (AMD EPYC).", "r²SCAN+U single point, with its SCF unconverged, 8 runs (spin-polarised, cell with vacuum): from 60 min (240 atoms, 4 k-points) to 6.0 h (320 atoms, 4 k-points) on 32 vCPUs, summing to 19 h.", "r²SCAN+U single point (120 atoms, 12 k-points, spin-polarised, cell with vacuum): 75 min on 32 vCPUs (Intel Xeon).", "r²SCAN+U single point, out of memory, 4 runs (spin-polarised, cell with vacuum): from 21 s (120 atoms, 54 k-points) to 61 s (320 atoms, 4 k-points) on 32 vCPUs, summing to 2.6 min.", "r²SCAN+U single point with band energies, 2 runs (40 atoms, bands at 1 k-point, spin-polarised): 24 s (24 k-points) and 27 s (12 k-points) on 16 vCPUs (Intel Xeon).", "HSE06 single point with band energies (40 atoms, 12 k-points, bands at 5 k-points, spin-polarised): 2.5 min on 16 vCPUs (AMD EPYC).", "Together these used 707 vCPU-hours."]}}